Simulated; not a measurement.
{"formula": "MgZnMoO4", "space_group": "Imma", "property": "phonon spectrum", "method": {"name": "harmonic phonons by finite displacements in r²SCAN+U", "program": "Our DFT code for the forces and phonopy 4.13 for the interpolation, with our own scripts for the force constants and sums", "known_error": "In our tests of r²SCAN, 11 of 136 crystals with a measured structure had an imaginary mode, and in 7 crystals whose lowest mode was at 20i to 73i cm⁻¹, VASP's lay within 9 cm⁻¹ of it."}, "notes": ["The force constants are from frozen waves at 5 distinct wavevectors, on a superlattice that is at least 11 Å across.", "The LO–TO splitting is from Born charges and ε∞ found by perturbation theory in our DFT code with PBEsol+U, on the crystal as relaxed in PBEsol+U, with a U of 4.38 eV on Mo, so the longitudinal modes and the highest frequency are less sure than the rest.", "The optical frequencies at Γ are without the shift of the longitudinal modes.", "The zone's boundary is listed only where a wave doubles the cell.", "The dispersion's lines are in the reciprocal axes of the conventional cell, and run from Γ up to the wave that doubles the primitive cell. A point with * is interpolated, which is least sure for the lowest branches, and can make a real mode imaginary. At ζ = 0 the longitudinal modes have their shift for that direction.", "A negative frequency is an imaginary one.", "Wavevectors q are in the reciprocal axes of the conventional cell.", "The remaining notes are on the crystal's structure and ground state.", "The gap in r²SCAN+U may be too narrow, but a U on Mo or W can also open a gap in a crystal that is really a metal.", "r²SCAN+U can choose the wrong magnetic order, or give one to a crystal that really has none."], "caution": "Some of these results are doubtful; see the notes after them.", "structure": {"cell": {"a": 6.059, "b": 5.993, "c": 8.604}, "sites": [["Mg", "4c", 0.25, 0.25, 0.25], ["Zn", "4e", 0, 0.25, 0.6335], ["Mo", "4a", 0, 0, 0], ["O", "8h", 0, 0.0143, 0.2307], ["O", "8i", 0.2393, 0.25, 0.0073]], "relaxed_in": "r²SCAN+U (U = 2.7 eV on Mo)", "starting_structure": "a calculated one from the Alexandria database"}, "values": {"has_imaginary_modes": true, "most_imaginary_frequency_cm-1": -423, "most_imaginary_at": "q = (0, 0, 1)", "highest_frequency_cm-1": 733, "optical_frequencies_at_gamma_cm-1": [-294, 117, 144, 152, 155, 166, 169, 175, 176, 182, 237, 272, 308, 311, 323, 354, 355, 364, 368, 393, 394, 397, 407, 410, 425, 440, 457, 457, 472, 511, 525, 534, 556, 573, 583, 585, 634, 653, 694], "highest_longitudinal_frequency_at_gamma_cm-1": 733, "frequencies_at_zone_boundary_cm-1": {"q = (0, 0, 1)": [-423, 93, 118, 133, 140, 158, 162, 162, 183, 190, 191, 215, 224, 224, 271, 273, 288, 304, 317, 327, 381, 389, 401, 409, 410, 419, 420, 420, 426, 440, 454, 500, 532, 545, 550, 564, 578, 579, 627, 644, 649, 712], "q = (1/2, 0, 1/2)": [-351, 80, 88, 104, 139, 140, 148, 167, 175, 191, 193, 198, 244, 255, 256, 303, 303, 323, 354, 355, 356, 366, 395, 404, 407, 409, 419, 421, 446, 449, 449, 506, 525, 530, 536, 551, 573, 575, 601, 638, 695, 716], "q = (0, 1/2, 1/2)": [-111, -84, 96, 100, 130, 138, 152, 155, 162, 180, 191, 192, 203, 239, 239, 291, 306, 332, 344, 353, 365, 376, 378, 402, 404, 418, 434, 435, 454, 456, 484, 488, 519, 525, 547, 550, 564, 567, 638, 668, 672, 686], "q = (1/2, 1/2, 0)": [55, 55, 103, 103, 142, 142, 153, 153, 169, 169, 208, 208, 239, 239, 262, 262, 310, 310, 348, 348, 379, 379, 400, 400, 402, 402, 431, 431, 444, 444, 516, 516, 522, 522, 539, 539, 578, 578, 628, 628, 675, 675]}, "dispersion_cm-1": {"(ζ, 0, 0)": {"ζ = 0": [-294, 0, 0, 0, 117, 144, 152, 156, 166, 169, 175, 176, 205, 237, 272, 308, 311, 323, 355, 357, 364, 368, 394, 397, 407, 407, 410, 440, 457, 457, 472, 478, 511, 525, 534, 556, 573, 585, 634, 653, 684, 694], "ζ = 1/2*": [-352, 88, 89, 124, 141, 143, 163, 164, 171, 178, 182, 194, 229, 258, 265, 281, 325, 326, 343, 352, 368, 374, 393, 400, 409, 409, 410, 429, 438, 444, 478, 515, 521, 531, 539, 553, 558, 563, 636, 641, 667, 706], "ζ = 1": [-423, 93, 118, 133, 140, 158, 162, 162, 183, 190, 191, 215, 224, 224, 271, 273, 288, 304, 317, 327, 381, 389, 401, 409, 410, 419, 420, 420, 426, 440, 454, 500, 532, 545, 550, 564, 578, 579, 627, 644, 649, 712]}, "(0, ζ, 0)": {"ζ = 0": [-294, 0, 0, 0, 117, 144, 152, 155, 166, 169, 176, 176, 182, 237, 272, 308, 311, 323, 354, 357, 364, 368, 393, 394, 397, 407, 425, 440, 457, 457, 472, 511, 525, 534, 556, 560, 573, 583, 634, 644, 653, 694], "ζ = 1/2*": [-103, -102, 105, 129, 134, 135, 150, 158, 160, 169, 172, 196, 210, 225, 229, 307, 319, 330, 331, 346, 355, 382, 384, 402, 412, 423, 429, 433, 447, 457, 483, 500, 533, 534, 537, 550, 575, 586, 628, 636, 674, 683], "ζ = 1": [-423, 93, 118, 133, 140, 158, 162, 162, 183, 190, 191, 215, 224, 224, 271, 273, 288, 304, 317, 327, 381, 389, 401, 409, 410, 419, 420, 420, 426, 440, 454, 500, 532, 545, 550, 564, 578, 579, 627, 644, 649, 712]}, "(0, 0, ζ)": {"ζ = 0": [-294, 0, 0, 0, 121, 144, 152, 155, 166, 169, 175, 176, 182, 238, 272, 311, 319, 323, 354, 355, 364, 368, 393, 394, 397, 410, 425, 440, 448, 457, 472, 480, 525, 529, 534, 556, 583, 585, 614, 653, 694, 733], "ζ = 1/2*": [-364, 58, 75, 126, 141, 147, 150, 160, 162, 168, 180, 192, 201, 231, 270, 304, 307, 318, 341, 344, 371, 383, 384, 391, 401, 416, 430, 435, 441, 448, 460, 487, 514, 523, 550, 568, 582, 587, 610, 640, 693, 725], "ζ = 1": [-423, 93, 118, 133, 140, 158, 162, 162, 183, 190, 191, 215, 224, 224, 271, 273, 288, 304, 317, 327, 381, 389, 401, 409, 410, 419, 420, 420, 426, 440, 454, 500, 532, 545, 550, 564, 578, 579, 627, 644, 649, 712]}}, "density_of_states": {"bin_width_cm-1": 40, "percent_of_modes": [0, 1, 5, 9, 10, 5, 3, 5, 7, 8, 12, 6, 5, 9, 5, 3, 4, 3, 0], "percent_imaginary": 2.6}, "mean_frequency_cm-1": null, "zero_point_energy_meV_per_atom": null, "vibrational_entropy_J_per_K_mol_atoms": null, "isochoric_heat_capacity_J_per_K_mol_atoms": null}, "ground_state": {"method": "r²SCAN+U", "program": "our DFT code", "energy_above_hull_meV_per_atom": 17, "magnetic_order": "antiferromagnetic"}, "notes_on_the_results": {"notes": ["There are imaginary modes at 4 of the 5 wavevectors that were calculated. The lowest calculated mode is 423i cm⁻¹ at the zone-boundary point q = (0, 0, 1). It has 100% of its kinetic energy on O, and moves the atoms mostly along b. O moves furthest. So the crystal, as calculated, would distort at 0 K.", "The sums over the modes don't count as values, since they need every mode to be real. With every imaginary mode, which is 2.6% of all, taken as a real one of the same size, the sums over the zone give a mean frequency of 362 cm⁻¹, a zero-point energy of 67.3 meV per atom, and at 298 K an entropy of 18.1 and a heat capacity of 19.0 J/(K·mol of atoms). The lowest gap in the spectrum runs from 589 to 601 cm⁻¹.", "In a magnet with a gap, an imaginary mode of over half the spectrum's highest frequency may mean that the electrons' calculated state is itself unstable, or nearly so, to another order of charges or orbitals. Its size may then be far off, and it needn't show that the real crystal distorts.", "The forces are those of its calculated antiferromagnetic order at 0 K.", "The remaining notes are on the crystal's structure and ground state.", "A U works against bonds between atoms of Mo or W, and favours moments in their place. In this crystal, atoms of Mo or W have moments, and their polyhedra share edges or faces. Not all such neighbours really bond. But if these do, their moments, their couplings and the gap may be false, and a form with shorter bonds may be more stable. An oxide may also seem much more stable than it is: of 36 with such moments, the U lowered the energy above the hull in 28, and by over 100 meV per atom in 11."]}, "run_times": {"this_property": ["Our DFT code, r²SCAN+U single point, 65 runs (spin-polarised): from 17 s (14 atoms, 6×6×6 k-mesh) to 89 s (28 atoms, 108 k-points) on 16 vCPUs, summing to 65 min.", "Our DFT code, PBEsol+U single point, 4 runs (14 atoms, spin-polarised): from 6 s (45 k-points, light settings) to 11 s (4×4×4 k-mesh) on 4 vCPUs (AMD EPYC), summing to 31 s.", "Our DFT code, PBEsol+U single point (14 atoms, 288 k-points, spin-polarised): 11 s on 16 vCPUs (AMD EPYC).", "Our DFT code, PBEsol+U search for the lowest filling of the orbitals, 2 runs (14 atoms, 16 k-points, spin-polarised, light settings): 4 to 27 s each on 4 vCPUs (AMD EPYC).", "Our DFT code, PBEsol+U relaxation (14 atoms, 4×4×4 k-mesh, spin-polarised, 6 steps): 9 s on 16 vCPUs (AMD EPYC).", "Our DFT code, PBEsol+U single point with band energies, 2 runs (14 atoms, 288 k-points, spin-polarised): 13 s (bands at 29 k-points) and 18 s (bands at 134 k-points) on 16 vCPUs (AMD EPYC).", "Our DFT code, PBEsol+U DFPT permittivity and Born charges with their ground state (14 atoms, 5×5×5 k-mesh, further k-points of its own for the field's response, spin-polarised): 64 s on 16 vCPUs (AMD EPYC).", "phonopy, phonon spectrum and thermal properties from given force constants (14 atoms): 6 s on 4 vCPUs (AMD EPYC).", "phonopy, phonon density of states from given force constants (14 atoms): 3 s on 4 vCPUs (AMD EPYC).", "phonopy, phonon dispersion from given force constants (14 atoms): 1 s on 4 vCPUs (AMD EPYC).", "Together these used 18 vCPU-hours."]}}